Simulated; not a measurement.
{"formula": "TlAg3TiTe4", "space_group": "P-43m", "property": "Bader charges", "method": {"name": "r²SCAN+rVV10, with Bader's analysis of the density", "program": "our DFT code", "known_error": "In our tests on over 100 crystals, our DFT code's and VASP's mean charges of an element differed by 0.01 e in the median, and by about 0.3 e at most, in perchlorates, where our DFT code's match a calculation with all the electrons."}, "notes": ["A Bader charge is not an oxidation state: in a salt it's usually smaller, and in an alloy it also counts how the atoms share the space.", "Our own script averages the atoms' charges, and gives any maximum of the density on a bond between two like atoms of a non-metal or metalloid to those atoms.", "The values leave out spin–orbit coupling.", "The remaining notes are on the crystal's structure and ground state.", "r²SCAN+rVV10 puts Cu's and Ag's filled d levels too high, so such a compound's gap is typically 0.6 to 1.1 eV too narrow, and can close.", "With spin–orbit coupling a gap in r²SCAN+rVV10 is usually too narrow, so it needn't be nearer the real one than the gap without."], "structure": {"cell": {"a": 6.672}, "sites": [["Tl", "1a", 0, 0, 0], ["Ag", "3c", 0, 0.5, 0.5], ["Ti", "1b", 0.5, 0.5, 0.5], ["Te", "4e", 0.2726, 0.2726, 0.2726]], "relaxed_in": "r²SCAN+rVV10", "starting_structure": "a calculated one from the Open Quantum Materials Database"}, "values": {"mean_charges_e": {"Tl": 0.52, "Ag": 0.12, "Ti": 1.45, "Te": -0.58}, "mean_basin_volumes_Å3": {"Tl": 36.0, "Ag": 26.2, "Ti": 12.3, "Te": 42.5}}, "ground_state": {"method": "r²SCAN+rVV10", "program": "our DFT code", "energy_above_hull_meV_per_atom": 85, "magnetic_order": "none"}, "run_times": {"this_property": ["Our DFT code, r²SCAN+rVV10 single point with Bader charges (9 atoms, 128 k-points): 34 s on 4 vCPUs (Intel Xeon)."]}}